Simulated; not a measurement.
{"formula": "Mg4Ga", "space_group": "Imma", "property": "optical response and colour of a metal", "method": {"name": "r²SCAN", "program": "dft", "known_error": "In our tests on 21 metals, its reflectance near 633 nm missed the measured one by 4 percentage points in the median, but by 19 to 28 in copper, TiN and AuAl₂, and in an earlier test by 38 in VN."}, "notes": ["The spectrum is that of independent particles, without local fields or spin–orbit coupling. The free electrons' damping isn't calculated, but taken as 0.1 eV. The transitions between bands are smeared by 0.1 eV, and their lifetimes, which would smooth peaks and dips, are left out.", "A reflectance is a flat surface's at normal incidence, and the colour is that of its mirror reflection in daylight. They and ε are means over polarisations. The film is free-standing and has that mean ε, and the sunlight is AM1.5G. The sphere is far smaller than the wavelength, and a value for a range is a mean over photon energy.", "The lowest plasmon is taken as the first energy at which ε₁ rises through zero with an ε₂ under 2, or under 5 if that zero is sharp. The strongest peak of energy loss can lie far higher. Over 8 eV ε₁ often grazes zero, so the plasmon can be many eV wide, and another zero could have counted. Its energy hasn't been tested against measurement."], "structure": {"cell": {"a": 4.665, "b": 5.919, "c": 15.053}, "sites": [["Mg", "4a", 0, 0, 0], ["Mg", "4e", 0, 0.25, 0.4006], ["Mg", "8h", 0, 0.0023, 0.8053], ["Ga", "4e", 0, 0.25, 0.6123]], "relaxed_in": "r²SCAN", "starting_structure": "a calculated one from the Alexandria database"}, "values": {"unscreened_plasma_energy_of_free_electrons_eV": 6.33, "least_unscreened_plasma_energy_over_polarisations_eV": 5.98, "polarisation_of_plasmon_and_onset": "along c", "lowest_plasmon_eV": 11.82, "interband_onset_eV": null, "reflectance_percent": {"450 nm": 87, "550 nm": 85, "633 nm": 84, "650 nm": 84}, "permittivity_at_633_nm": {"ε1": -35, "ε2": 23}, "interband_ε2": {"0.5 eV": 145, "0.75 eV": 86, "1 eV": 68, "1.25 eV": 60, "1.5 eV": 45, "2 eV": 21, "3 eV": 4.9, "5 eV": 0.78}, "plasmonic_quality_−ε1/ε2_at_633_nm": 1.5, "colour_CIELAB": {"L*": 94, "a*": 0, "b*": -1, "C*": 1}, "sunlight_absorbed_by_an_opaque_piece_percent": 16, "daylight_through_a_10_nm_film_percent": 15, "width_of_hyperbolic_range_eV": 0.0, "absorption_of_a_small_sphere_in_water_um2_per_um3": {"400 to 700 nm": 5.2, "700 to 1350 nm": 1.7}, "mean_interband_ε2_from_800_to_2500_nm": 75}, "ground_state": {"method": "r²SCAN", "program": "dft", "energy_above_hull_meV_per_atom": 109, "magnetic_order": "none"}, "notes_on_the_results": {"notes": ["The free electrons' plasma energy is 6.33 eV (6.3 along a, 6.0 along b and 6.7 along c). The plasmon is given for light polarised along c, where the crystal conducts best. With the transitions between bands, the lowest plasmon lies at 11.82 eV, where that polarisation's ε₁ rises through zero and ε₂, with the free electrons' part, is 0.07.", "For light polarised along c, the ε₂ of the transitions between bands is already over 1 at 0.3 eV, the lowest energy that is looked at, so no onset is given. But it falls under 1 higher up. Counting only energies below 5 eV, it stays there longest from 4.58 eV, and that stretch lasts up to 20 eV, as far as is looked. A clear window, in which it stays under 1 just above the plasmon, is looked for only where the plasmon lies under 5 eV.", "At 633 nm, depending on the polarisation, it reflects 83% along a, 85% along b and 85% along c, a contrast of 3 points by the unrounded values.", "The absorption of a small sphere of it in water has no strong, clear peak between 0.5 and 5 eV, but rises to 128 μm² per μm³ by 5 eV. The sphere's plasmon needs ε₁ near −3.5 and a small ε₂."]}, "run_times": {"this_property": ["r²SCAN single point with independent-particle optics (10 atoms, 320 k-points, 160-point k-mesh for the optics, 115 bands, k·p interpolation between the k-points): 2.8 min on 4 vCPUs (Intel Xeon)."]}}